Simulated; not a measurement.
{"formula": "Cu2HgSiTe4", "space_group": "I-42m", "property": "point defect", "of": {"defect": "Mg on Cu's site"}, "method": {"name": "r²SCAN+rVV10 supercell at one k-point, searched from several starting structures in PBEsol, corrected for its size, and set against HSE06's band edges, with the energies of the states that are stable or nearly so from a larger supercell of 128 atoms", "program": "VASP 6.6.1, with our DFT code for the band edges and the permittivity, and pydefect 0.10.1 for the correction", "known_error": "Twenty donors' levels were 0.15 eV from measured ones on average, but the seven deeper than 0.1 eV were 0.4 off and the worst 1.4; formation energies were 0.5 eV off for Schottky and Frenkel pairs, nearly all in halides, and a like calculation of neutral oxygen vacancies was 0.8 eV off; those tests had no larger supercell."}, "notes": ["Charges from +1 to −1 were calculated, in a supercell of 48 atoms whose images lie 11.3 Å apart. There, at one mean-value k-point, away from Γ, VASP relaxed seven defect structures with PBEsol, and then, with r²SCAN+rVV10, the best at each charge that the defect held. A relaxation stops, often at its first step in the second functional, once it is predicted to gain under 4 meV more in the first or 8 meV in the second, and that gain is counted. One that runs out of steps may have up to 50 meV left. The size correction (after Kumagai and Oba) uses a static permittivity of 13.5 to 16.0 by axis, from our DFT code's perturbation theory with r²SCAN. That functional gives this crystal a direct gap of only 0.36 eV, so the permittivity is a rough one, from a coarse k-mesh that avoids the points of high symmetry.", "Only the nearest neighbours are listed, so longer bonds may be left out.", "The remaining notes are on the crystal's structure and ground state.", "The ground state's two gaps alone don't show whether spin–orbit coupling has inverted the bands.", "r²SCAN+rVV10 puts Cu's and Ag's filled d levels too high, so such a compound's gap is typically 0.6 to 1.1 eV too narrow, and can close.", "With spin–orbit coupling a gap in r²SCAN+rVV10 is usually too narrow, unless the bands are inverted, so it needn't be nearer the real one than the gap without."], "caution": "Some of these results are doubtful; see the notes after them.", "values": {"host_band_gap_eV": 0.84, "stable_charges": [1, 0], "transition_levels": [{"charges": "+1/0", "above_valence_band_eV": 0.84, "below_conduction_band_eV": 0.01, "kind": "shallow donor"}], "formation_energy_with_fermi_level_at_valence_band_top_eV": {"+1": 0.22, "0": 1.06}, "formation_energy_with_fermi_level_in_mid_gap_eV": 0.64, "growth_for_these_energies": {"favours_the_defect": "most", "chemical_potentials_from_elements_at_0_K_eV": {"Mg": -1.92, "Cu": -0.09}, "in_equilibrium_with": ["solid Cu₄Si from our own calculations", "solid Cu₃SiTe₄ from Alexandria", "solid Hg₂SiTe₄ (structure by analogy)", "solid MgTe from the Materials Project"]}}, "structure": {"cell": {"a": 6.116, "c": 11.78}, "sites": [["Cu", "4d", 0, 0.5, 0.25], ["Hg", "2a", 0, 0, 0], ["Si", "2b", 0, 0, 0.5], ["Te", "8i", 0.2295, 0.2295, 0.3646]], "relaxed_in": "r²SCAN+rVV10", "starting_structure": "a calculated one from the Materials Project"}, "ground_state": {"method": "r²SCAN+rVV10", "program": "our DFT code", "energy_above_hull_meV_per_atom": 0, "magnetic_order": "none"}, "notes_on_the_results": {"notes": ["Aligned by the mean electrostatic potential, HSE06's valence-band top lies 0.41 eV below r²SCAN+rVV10's, and its conduction-band bottom 0.14 eV above r²SCAN+rVV10's, whose gap is 0.30 eV with the supercell's settings. These values leave out spin–orbit coupling, which narrows the ground state's gap by 0.16 eV. Unless it is said below, a deep level stays put while those edges move, so its depth changes by that edge's shift.", "With r²SCAN+rVV10, VASP also relaxed the states that are stable or nearly so in a larger supercell, of 128 atoms whose images lie 17.0 Å apart, and corrected them likewise. That changed their energies by +0.01 eV at +1. The results include those changes, while the structures and any other state's energy are the first cell's. Counting from the valence-band top, the first cell alone gave (+1/0) shallow, under 0.01 eV from the conduction-band bottom by a hydrogen-like model.", "The level (+1/0) is shallow: no deeper state of its electron was found by a search that began in PBEsol, and a hydrogen-like model with a calculated band mass of 0.16 free-electron masses binds it by under 0.01 eV.", "At a charge of +1, it has 4 Te at 2.74 Å, where Cu had 4 Te at 2.56 Å.", "At a charge of −1 the extra electrons spread widely from each of the search's usual starting structures that settled in PBEsol, whose conduction band lies too low. So two distorted starting structures were relaxed again at a k-point where that band lies 0.42 eV higher. None gave a settled structure with those electrons localised in the gap. A DX centre isn't ruled out."]}, "run_times": {"this_property": ["Our DFT code, r²SCAN single point, 2 runs (8 atoms): 7 s (75 k-points) and 16 s (200 k-points) on 4 vCPUs (AMD EPYC).", "Our DFT code, r²SCAN single point with band energies, 4 runs (8 atoms, 5×5×5 k-mesh): from 11 s (bands at 3 k-points) to 19 s (bands at 70 k-points) on 4 vCPUs (AMD EPYC), summing to 55 s.", "Our DFT code, HSE06 single point with band energies (8 atoms, 75 k-points, bands at 2 k-points): 59 s on 16 vCPUs (AMD EPYC).", "Our DFT code, HSE06 single point (8 atoms, 75 k-points): 40 s on 16 vCPUs (AMD EPYC).", "Our DFT code, r²SCAN DFPT permittivity and Born charges with their ground state (8 atoms, 75 k-points): 3.9 min on 16 vCPUs (AMD EPYC).", "Our DFT code, r²SCAN DFPT Γ-point phonons with their ground state (8 atoms, 75 k-points): 12 min on 16 vCPUs (AMD EPYC).", "pydefect, finite-size charge corrections, 8 runs: 2 to 4 s each on 4 vCPUs (AMD EPYC), summing to 26 s.", "Its runs, timed or not, include those on the perfect crystal, and any on an element, but not those behind its hull of competing phases."]}}